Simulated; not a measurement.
{"formula": "K2V3O8", "space_group": "P4bm", "property": "phonon spectrum", "method": {"name": "harmonic phonons by finite displacements in r²SCAN+U", "program": "The DFT code for the forces and phonopy 4.13 for the interpolation, with our own scripts for the force constants and sums", "known_error": "In our tests of r²SCAN on magnetic insulators, mostly with a U, the highest optical frequency at Γ, without any longitudinal shift, was typically 1% from the measured one and at worst 35% (17 crystals), and the entropy, which lacks the spins' part, up to 22% too low (4)."}, "notes": ["The force constants are from frozen waves at 6 distinct wavevectors, on a superlattice that is at least 10 Å across.", "The LO–TO splitting is from Born charges and ε∞ found by perturbation theory with PBEsol+U, on the crystal as relaxed in PBEsol+U, with a U of 2.4 eV on V, so the longitudinal modes and the highest frequency are less sure than the rest.", "The optical frequencies at Γ are without the shift of the longitudinal modes.", "The sums over the modes are given whether or not the crystal survives to each temperature, and leave out anharmonicity, thermal expansion and the spins' part.", "An instability between the calculated wavevectors could be missed, as could a weak one to a uniform strain.", "The Debye temperature is that of a Debye spectrum with the same mean frequency, and can lie far from the usual one, which rests on the sound waves.", "The remaining notes are on the crystal's structure and ground state.", "r²SCAN+U can choose the wrong magnetic order, or give one to a crystal that really has none.", "A U can give moments to a compound with one d electron that really has none, as it does the metal SrVO₃, and VO₂, whose ions really pair."], "caution": "Some of these results are doubtful; see the notes after them.", "structure": {"cell": {"a": 8.872, "c": 5.282}, "sites": [["K", "4c", 0.1691, 0.6691, 0], ["V", "2a", 0, 0, 0.461], ["V", "4c", 0.3659, 0.8659, 0.4685], ["O", "2a", 0, 0, 0.7639], ["O", "2b", 0.5, 0, 0.3465], ["O", "4c", 0.3693, 0.8693, 0.7777], ["O", "8d", 0.0866, 0.1921, 0.3533]], "relaxed_in": "r²SCAN+U (U = 1 eV on V)", "starting_structure": "a calculated one from the Materials Project"}, "values": {"has_imaginary_modes": null, "highest_frequency_cm-1": 1051, "optical_frequencies_at_gamma_cm-1": [42, 42, 44, 61, 82, 84, 84, 96, 100, 102, 102, 108, 116, 118, 118, 123, 130, 130, 134, 134, 137, 144, 166, 174, 177, 177, 187, 188, 189, 189, 227, 227, 230, 266, 266, 295, 299, 299, 326, 338, 338, 339, 340, 352, 352, 352, 360, 360, 369, 369, 408, 435, 435, 435, 461, 463, 463, 533, 540, 755, 755, 792, 819, 819, 868, 876, 876, 903, 942, 948, 948, 956, 958, 1005, 1009], "highest_longitudinal_frequency_at_gamma_cm-1": 1045, "frequencies_at_zone_boundary_cm-1": {"Z": [18, 18, 42, 59, 61, 62, 62, 71, 73, 75, 75, 83, 83, 96, 98, 101, 101, 123, 124, 124, 133, 137, 141, 141, 146, 149, 171, 172, 172, 177, 179, 190, 190, 222, 227, 227, 266, 266, 294, 300, 300, 327, 340, 342, 346, 346, 355, 356, 360, 360, 361, 369, 369, 411, 425, 433, 433, 450, 450, 468, 535, 536, 747, 747, 792, 818, 818, 856, 868, 868, 894, 912, 967, 967, 977, 981, 1026, 1051], "A": [28, 28, 41, 41, 46, 46, 66, 66, 72, 72, 92, 92, 101, 101, 103, 103, 105, 105, 122, 122, 128, 128, 131, 131, 157, 157, 173, 173, 176, 176, 183, 183, 215, 215, 242, 242, 254, 254, 295, 295, 303, 303, 338, 338, 345, 345, 348, 348, 367, 367, 380, 380, 384, 384, 428, 428, 446, 446, 450, 450, 541, 541, 749, 749, 815, 815, 856, 856, 871, 871, 896, 896, 962, 962, 988, 988, 1032, 1032], "R": [30, 30, 40, 40, 57, 57, 70, 70, 81, 81, 85, 85, 94, 94, 105, 105, 111, 111, 122, 122, 124, 124, 137, 137, 144, 144, 159, 159, 180, 180, 190, 190, 225, 225, 234, 234, 254, 254, 289, 289, 307, 307, 335, 335, 351, 351, 356, 356, 359, 359, 369, 369, 397, 397, 432, 432, 445, 445, 449, 449, 538, 538, 753, 753, 805, 805, 860, 860, 864, 864, 899, 899, 964, 964, 983, 983, 1036, 1036], "X": [35, 35, 47, 47, 58, 58, 61, 61, 80, 80, 87, 87, 105, 105, 109, 109, 118, 118, 124, 124, 134, 134, 142, 142, 154, 154, 161, 161, 182, 182, 202, 202, 226, 226, 233, 233, 254, 254, 292, 292, 306, 306, 328, 328, 344, 344, 354, 354, 358, 358, 369, 369, 400, 400, 433, 433, 455, 455, 471, 471, 539, 539, 764, 764, 807, 807, 870, 870, 891, 891, 935, 935, 948, 948, 958, 958, 1007, 1007], "M": [46, 46, 51, 51, 53, 53, 56, 56, 68, 68, 88, 88, 100, 100, 119, 119, 121, 121, 122, 122, 128, 128, 139, 139, 158, 158, 179, 179, 185, 185, 193, 193, 215, 215, 245, 245, 252, 252, 292, 292, 304, 304, 336, 336, 341, 341, 342, 342, 364, 364, 378, 378, 389, 389, 429, 429, 450, 450, 479, 479, 544, 544, 755, 755, 816, 816, 872, 872, 888, 888, 933, 933, 948, 948, 959, 959, 1007, 1007]}, "dispersion_cm-1": {"(ζ, 0, 0)": {"ζ = 0": [0, 0, 0, 42, 44, 51, 61, 82, 84, 85, 96, 100, 101, 102, 108, 116, 118, 118, 123, 130, 130, 134, 137, 139, 144, 166, 174, 177, 178, 187, 188, 189, 189, 227, 228, 230, 266, 267, 295, 299, 299, 326, 338, 339, 339, 340, 352, 352, 352, 360, 362, 369, 378, 408, 435, 435, 460, 461, 463, 465, 533, 540, 755, 780, 792, 819, 868, 876, 876, 903, 918, 942, 948, 949, 956, 958, 1005, 1009], "ζ = 1/4*": [20, 33, 41, 42, 50, 62, 63, 68, 79, 81, 85, 90, 99, 105, 109, 116, 116, 118, 122, 127, 132, 132, 142, 145, 156, 163, 165, 170, 175, 184, 187, 205, 205, 222, 228, 235, 269, 270, 281, 284, 309, 321, 333, 333, 342, 345, 348, 353, 354, 362, 366, 367, 385, 416, 418, 448, 449, 460, 466, 470, 535, 540, 757, 773, 798, 815, 867, 874, 882, 898, 926, 940, 948, 949, 957, 958, 1006, 1008], "ζ = 1/2": [35, 35, 47, 47, 58, 58, 61, 61, 80, 80, 87, 87, 105, 105, 109, 109, 118, 118, 124, 124, 134, 134, 142, 142, 154, 154, 161, 161, 182, 182, 202, 202, 226, 226, 233, 233, 254, 254, 292, 292, 306, 306, 328, 328, 344, 344, 354, 354, 358, 358, 369, 369, 400, 400, 433, 433, 455, 455, 471, 471, 539, 539, 764, 764, 807, 807, 870, 870, 891, 891, 935, 935, 948, 948, 958, 958, 1007, 1007]}, "(ζ, ζ, 0)": {"ζ = 0": [0, 0, 0, 42, 44, 51, 61, 82, 84, 85, 96, 100, 101, 102, 108, 116, 118, 118, 123, 130, 130, 134, 137, 139, 144, 166, 174, 177, 178, 187, 188, 189, 189, 227, 228, 230, 266, 267, 295, 299, 299, 326, 338, 339, 339, 340, 352, 352, 352, 360, 362, 369, 378, 408, 435, 435, 460, 461, 463, 465, 533, 540, 755, 780, 792, 819, 868, 876, 876, 903, 918, 942, 948, 949, 956, 958, 1005, 1009], "ζ = 1/4*": [29, 30, 36, 43, 51, 59, 63, 66, 74, 76, 91, 93, 99, 106, 107, 114, 119, 119, 124, 127, 135, 139, 141, 144, 154, 156, 164, 172, 172, 186, 190, 207, 208, 224, 229, 239, 252, 273, 274, 305, 308, 316, 321, 338, 338, 342, 346, 348, 357, 362, 369, 380, 382, 414, 421, 433, 451, 457, 471, 475, 538, 543, 754, 768, 803, 818, 867, 874, 884, 895, 928, 938, 948, 948, 958, 958, 1006, 1008], "ζ = 1/2": [46, 46, 51, 51, 53, 53, 56, 56, 68, 68, 88, 88, 100, 100, 119, 119, 121, 121, 122, 122, 128, 128, 139, 139, 158, 158, 179, 179, 185, 185, 193, 193, 215, 215, 245, 245, 252, 252, 292, 292, 304, 304, 336, 336, 341, 341, 342, 342, 364, 364, 378, 378, 389, 389, 429, 429, 450, 450, 479, 479, 544, 544, 755, 755, 816, 816, 872, 872, 888, 888, 933, 933, 948, 948, 959, 959, 1007, 1007]}, "(0, 0, ζ)": {"ζ = 0": [0, 0, 0, 42, 42, 44, 61, 82, 84, 84, 96, 101, 101, 102, 108, 116, 118, 118, 130, 130, 134, 134, 137, 144, 144, 174, 175, 177, 177, 187, 189, 189, 195, 227, 227, 231, 266, 266, 295, 299, 299, 326, 338, 338, 339, 340, 352, 352, 352, 360, 360, 369, 369, 408, 435, 435, 435, 463, 463, 468, 536, 540, 755, 755, 792, 819, 819, 868, 876, 876, 905, 942, 948, 948, 956, 969, 1005, 1046], "ζ = 1/4*": [21, 21, 43, 45, 45, 50, 59, 73, 82, 82, 84, 90, 90, 103, 108, 109, 111, 111, 129, 129, 135, 136, 136, 139, 145, 166, 172, 175, 175, 183, 187, 190, 190, 226, 227, 227, 266, 266, 294, 300, 300, 327, 340, 341, 342, 342, 353, 354, 356, 359, 359, 369, 369, 410, 430, 434, 434, 457, 457, 468, 536, 538, 751, 751, 792, 818, 818, 862, 871, 871, 899, 926, 958, 958, 967, 976, 1017, 1048], "ζ = 1/2": [18, 18, 42, 59, 61, 62, 62, 71, 73, 75, 75, 83, 83, 96, 98, 101, 101, 123, 124, 124, 133, 137, 141, 141, 146, 149, 171, 172, 172, 177, 179, 190, 190, 222, 227, 227, 266, 266, 294, 300, 300, 327, 340, 342, 346, 346, 355, 356, 360, 360, 361, 369, 369, 411, 425, 433, 433, 450, 450, 468, 535, 536, 747, 747, 792, 818, 818, 856, 868, 868, 894, 912, 967, 967, 977, 981, 1026, 1051]}}, "density_of_states": {"bin_width_cm-1": 100, "percent_of_modes": [17, 24, 10, 17, 9, 3, 0, 3, 8, 7, 3]}, "mean_frequency_cm-1": 366, "mean_frequency_by_element_cm-1": {"K": 102, "V": 392, "O": 422}, "debye_temperature_of_the_mean_frequency_K": 702, "widest_gap_cm-1": 201, "branch_groups": [{"branches": 60, "range_cm-1": [0, 479], "kinetic_energy_percent": {"O": 58, "V": 22, "K": 20}}, {"branches": 2, "range_cm-1": [533, 546], "kinetic_energy_percent": {"V": 53, "O": 47}}, {"branches": 2, "range_cm-1": [747, 780], "kinetic_energy_percent": {"O": 74, "V": 26}}, {"branches": 8, "range_cm-1": [792, 942], "kinetic_energy_percent": {"O": 77, "V": 23}}, {"branches": 4, "range_cm-1": [948, 988], "kinetic_energy_percent": {"O": 77, "V": 23}}, {"branches": 2, "range_cm-1": [1005, 1051], "kinetic_energy_percent": {"O": 75, "V": 25}}], "zero_point_energy_meV_per_atom": 68.1, "vibrational_free_energy_meV_per_atom": {"50 K": 67, "100 K": 64, "200 K": 51, "298 K": 29, "600 K": -72, "1000 K": -260}, "vibrational_entropy_J_per_K_mol_atoms": {"50 K": 3.3, "100 K": 8.5, "200 K": 17.5, "298 K": 24.4, "600 K": 39.0, "1000 K": 51.0}, "isochoric_heat_capacity_J_per_K_mol_atoms": {"50 K": 5.2, "100 K": 10.0, "200 K": 15.7, "298 K": 18.8, "600 K": 22.7, "1000 K": 24.0}, "isochoric_specific_heat_at_298_K_J_per_g_K": 0.68, "mean_on_site_force_constant_N_per_m": {"K": 29, "V": 723, "O": 254}, "rms_displacement_along_one_axis_at_298_K_Å": null, "rms_displacement_along_one_axis_at_0_K_Å": null, "rms_displacement_by_axis_at_298_K_Å": null}, "measured": ["The measured highest Raman-active phonon that isn't an LO mode is 972 cm⁻¹, by Raman scattering, on a single crystal (Choi et al., arXiv:1204.6210, 2012).", "A measured frequency includes anharmonicity, which a harmonic one leaves out, and a mode that the measurement doesn't see can lie higher.", "Measured: highest zone-centre phonon 972 cm⁻¹ (fresnoite, single crystal, polarised Raman scattering)."], "ground_state": {"method": "r²SCAN+U", "program": "dft", "energy_above_hull_meV_per_atom": 0, "magnetic_order": "ferromagnetic", "kind_of_order_is_decided_in_this_method": false}, "notes_on_the_results": {"notes": ["No mode is imaginary at the wavevectors that were calculated. Between them the interpolation dips to 29i cm⁻¹ in a few modes, which is probably its own error.", "The zone's boundary is listed only where a wave doubles the cell. The softest mode there has 52% of its kinetic energy on K, 29% on O and 19% on V, and moves the atoms mostly perpendicular to c. O moves furthest.", "The displacements are unsettled and may be far off, and the sums at 50 to 200 K are less sure than the rest, since they rest on the longest waves, which the interpolation makes too soft.", "A mode at Γ or on the zone's boundary is too soft, beside the calculation's noise, to be sure of its frequency or that it's real.", "The forces are those of its calculated ferromagnetic order at 0 K.", "The dispersion's lines are in the reciprocal axes of the conventional cell, and run from Γ up to the wave that doubles the primitive cell. A point with * is interpolated, which is least sure for the lowest branches, and can make a real mode imaginary. At ζ = 0 the longitudinal modes have their shift for that direction. Here the interpolation may well make the lowest modes too soft.", "The remaining notes are on the crystal's structure and ground state.", "The magnetic order is undecided, since the lowest states are too close to rank with confidence."]}, "run_times": {"this_property": ["r²SCAN+U single point, 101 runs (spin-polarised): from 25 s (26 atoms, 64 k-points) to 2.1 min (52 atoms, 32 k-points) on 16 vCPUs (AMD EPYC), summing to 2.2 h.", "PBEsol+U single point, 3 runs (26 atoms, spin-polarised): from 21 s (24 k-points) to 48 s (90 k-points) on 4 vCPUs (Intel Xeon), summing to 92 s.", "PBEsol+U search for the lowest filling of the orbitals (26 atoms, 8 k-points, spin-polarised, light settings): 18 s on 4 vCPUs (Intel Xeon 6975P-C).", "PBEsol+U relaxation (26 atoms, 24 k-points, spin-polarised, 6 steps): 94 s on 4 vCPUs (Intel Xeon Platinum 8259CL).", "PBEsol+U single point with band energies (26 atoms, 90 k-points, bands at 27 k-points, spin-polarised): 22 s on 16 vCPUs (AMD EPYC).", "PBEsol+U single point with band energies (26 atoms, 90 k-points, bands at 19 k-points, spin-polarised): 74 s on 4 vCPUs (Intel Xeon 6975P-C).", "PBEsol+U DFPT permittivity and Born charges with their ground state (26 atoms, 45 k-points, 96-point k-mesh for the field's response in a reduced basis, spin-polarised): 9.1 min on 16 vCPUs (Intel Xeon).", "phonopy, phonon spectrum and thermal properties from given force constants (26 atoms): 4 s on 4 vCPUs (AMD EPYC).", "phonopy, phonon density of states from given force constants (26 atoms): 2 s on 4 vCPUs (AMD EPYC).", "phonopy, phonon dispersion from given force constants (26 atoms): 2 s on 4 vCPUs (AMD EPYC).", "Together these used 39 vCPU-hours."]}}